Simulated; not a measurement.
{"formula": "BiMnO3", "space_group": "Cc", "property": "relaxed structure and formation energy", "method": {"name": "r²SCAN+U (U = 1.7 eV on Mn)", "program": "dft", "known_error": "On oxides and halides with a U in our tests, it missed measured formation enthalpies by 0.03 eV per atom and volumes by 1% on average. Its competing phases and elements may have used any of our builds. Put on one zero, their energies agreed within 0.13 meV per atom in nine of ten, but about one magnetic run in fifty ended in another state."}, "notes": ["A learned potential took the relaxation's first steps, and DFT finished it. No distortion of lower symmetry was looked for, except any that an order of spins or orbitals brings, so the crystal may be unstable against one.", "The values with spin–orbit coupling rest on a further run, with no atom moved and the spins started along c. All the others leave it out. In our tests on four compounds of Pb, formation energies lay 0.12 eV per atom below measured enthalpies on average without the coupling, and 0.03 below with it.", "The hull is built from a list of measured and predicted phases of these elements, in the same method. Most of those were relaxed by a learned potential and then loosely by DFT, which in a few left the potential's cell as it was.", "The energies of the metals with a U, and of O₂, F₂ and Cl₂, each have a shift that is fitted to measured formation enthalpies.", "The states at the Fermi level are averaged over about 0.1 eV.", "A label such as O1 counts that element's sites, in the structure's order.", "A crystal with this formula and space group has been made, but this one began from another, predicted structure, and needn't have the same arrangement of atoms.", "The formation energy is relative to rhombohedral Bi, Mn's fitted energy and O₂'s fitted energy.", "r²SCAN+U can choose the wrong magnetic order, or give one to a crystal that really has none."], "caution": "Some of these results are doubtful; see the notes after them.", "structure": {"cell": {"a": 9.673, "b": 5.57, "c": 5.66, "beta": 125.42}, "sites": [["Bi", "4a", 0, 0.249, 0], ["Mn", "4a", 0.2195, 0.2502, 0.6551], ["O", "4a", 0.1712, 0.0114, 0.8762], ["O", "4a", 0.237, 0.4616, 0.3632], ["O", "4a", 0.4669, 0.1846, 0.8668]], "relaxed_in": "r²SCAN+U (U = 1.7 eV on Mn)", "before_relaxation": {"source": "a calculated one from the Alexandria database", "space_group": "Cc", "cell": {"a": 9.785, "b": 5.632, "c": 5.749, "beta": 125.46}, "sites": [["Bi", "4a", 0, 0.2486, 0], ["Mn", "4a", 0.2194, 0.2504, 0.6557], ["O", "4a", 0.1671, 0.0152, 0.8789], ["O", "4a", 0.2417, 0.458, 0.364], ["O", "4a", 0.4671, 0.176, 0.8677]]}}, "values": {"formation_energy_eV_per_atom": -1.679, "energy_above_hull_meV_per_atom": 28, "band_gap_eV": 0.0, "states_at_fermi_level_per_eV_per_atom": 0.07, "unenhanced_sommerfeld_coefficient_mJ_per_K2_per_mol_of_atoms": 0.17, "density_g_per_cm3": 8.34, "volume_Å3_per_atom": 12.42, "magnetic_order": "ferromagnetic", "kind_of_order_is_decided_in_this_method": false, "net_moment_μB_per_formula_unit": 4.0, "formation_energy_with_spin_orbit_eV_per_atom": -1.585, "band_gap_with_spin_orbit_eV": 0.0, "states_at_fermi_level_with_spin_orbit_per_eV_per_atom": 0.07, "dimensions_of_bonding": 3, "is_polar": true, "nearest_neighbours_Å": {"Mn–O": 1.94, "Bi–O": 2.3}, "neighbours": {"Bi": "6 O at 2.30 to 2.52 Å", "Mn": "6 O at 1.94 to 2.11 Å [MnO₆ octahedron, angles 83 to 98°]", "O1": "2 Mn at 1.99 and 2.06 Å (157° apart) and 2 Bi at 2.30 and 2.52 Å", "O2": "2 Mn at 1.94 and 2.11 Å (157° apart) and 2 Bi at 2.33 and 2.48 Å", "O3": "2 Mn at 1.99 and 2.04 Å (156° apart) and 2 Bi at 2.31 and 2.51 Å"}, "shortest_distances_of_other_pairs_Å": {"Bi–Mn": 3.02, "Bi–Bi": 3.94, "Mn–Mn": 3.94}, "lowest_mixture_of_other_formulas": [{"formula": "Bi2O3", "space_group": "P2_1/c", "share_of_atoms": 0.4, "formation_energy_eV_per_atom": -1.373, "structure_is_from": "the Materials Project"}, {"formula": "BiMn2O5", "space_group": "Pbam", "share_of_atoms": 0.32, "formation_energy_eV_per_atom": -1.814, "structure_is_from": "the Materials Project"}, {"formula": "Mn3O4", "space_group": "I4_1/amd", "share_of_atoms": 0.28, "formation_energy_eV_per_atom": -2.061}], "energy_above_that_mixture_meV_per_atom": 28}, "measured": ["Measured on BiMnO3 (monoclinic distorted perovskite, C2/c): band gap 0.9 eV (powder, soft X-ray emission and absorption).", "Measured on BiMnO3 (perovskite): density 8.43 g/cm³ (from unit-cell volume).", "Measured on BiMnO3 (perovskite): saturation moment per atom 0.72 μB.", "Measured on BiMnO3 (phase not stated): saturation moment per atom 0.72 μB (polycrystal, bulk).", "Measured on BiMnO3 (monoclinic distorted perovskite, C2/c): saturation moment per atom 0.72 μB (ceramic, 5 K, magnetometry)."], "notes_on_the_results": {"notes": ["Through its 6 O, Bi shares a face with 1 Mn, edges with 3 Mn, and corners with 6 Bi (Bi–O–Bi 110 to 111°) and 3 Mn. Through its 6 O, Mn shares a face with 1 Bi, edges with 3 Bi, and corners with 3 Bi and 6 Mn (Mn–O–Mn 156 to 157°).", "Another structure of this formula, one from the Materials Project in space group C2/c, lies 6 meV per atom below the crystal. That structure has a formation energy of −1.685 eV per atom and 12.3 Å³ per atom, and is listed with 20 atoms in its primitive cell. On its own mesh of k-points, that structure's gap is 0.3 eV in r²SCAN+U (a full calculation may find another magnetic order, and a gap that differs by about 1 eV).", "Occupations of the d shells' natural orbitals, out of 1 for each spin, with U = 1.7 eV on Mn: Mn, majority 1.00 × 2, 0.99, 0.87, 0.65 and minority 0.20, 0.16, 0.07 × 2, 0.06.", "The electrons with a U may settle in several states, and this is the lowest that a search found in this cell.", "It has no gap, as the valence and conduction bands overlap, by at least 0.36 eV.", "With spin–orbit coupling it has no gap, as the valence and conduction bands, of both spins together, overlap by at least 0.37 eV. Without it there is none, as they overlap by at least 0.36 eV. The two overlaps come from different k-points, so a change in them needn't all be the coupling's.", "The crystal comes out as a metal with its U, which suits insulators: a U favours moments, and an order of charges or orbitals that would open a gap can be missed."]}, "run_times": {"relaxation_and_ground_state": ["The learned potential PET-OMat, first guess at the structure, which DFT may not use (10 atoms): 8 s on 4 vCPUs (Intel Xeon).", "r²SCAN+U single point, 10 runs (spin-polarised): from 11 s (10 atoms, 48 k-points, light settings) to 31 s (20 atoms, 36 k-points) on 4 vCPUs (Intel Xeon), summing to 3.9 min.", "r²SCAN+U single point, 12 runs (spin-polarised): from 8 s (20 atoms, 80 k-points, light settings) to 83 s (20 atoms, 350 k-points) on 16 vCPUs, summing to 4.3 min.", "r²SCAN+U search for the lowest filling of the orbitals, 3 runs (spin-polarised, light settings): from 14 s (10 atoms, 3×3×3 k-mesh) to 28 s (20 atoms, 12 k-points) on 4 vCPUs (Intel Xeon), summing to 57 s.", "r²SCAN+U relaxation, 7 runs (spin-polarised): from 23 s (10 atoms, 144 k-points, 11 steps) to 2.6 min (20 atoms, 150 k-points, 10 steps) on 16 vCPUs, summing to 7.5 min.", "r²SCAN+U single point with band energies, 4 runs (10 atoms, 9×9×9 k-mesh, spin-polarised): from 24 s (bands at 476 k-points) to 57 s (bands at 26 k-points) on 16 vCPUs, summing to 2.6 min.", "r²SCAN+U single point with density of states (10 atoms, 162 k-points, 1,296-point k-mesh for the density of states, spin-polarised): 37 s on 16 vCPUs (Intel Xeon).", "r²SCAN+U+SOC single point with density of states (10 atoms, 162 k-points, 1,296-point k-mesh for the density of states): 1.7 min on 16 vCPUs (Intel Xeon).", "r²SCAN+U+SOC single point with band energies (10 atoms, 162 k-points, bands at 19 k-points): 53 s on 16 vCPUs (Intel Xeon).", "Together these used 5.0 vCPU-hours."]}}